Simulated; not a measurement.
{"formula": "SrLa2S2F4", "space_group": "I4/mmm", "property": "point defect", "of": {"defect": "Zr on La's site"}, "method": {"name": "HSE06 supercell at one k-point, with the atoms held where r²SCAN left them after a search in PBEsol, and corrected for its size", "program": "VASP 6.6.1, with our DFT code for the band gap and the permittivities, and pydefect 0.10.1 for the correction"}, "notes": ["Charges from +1 to −1 were calculated, in a supercell of 81 atoms whose images lie 12.2 Å apart. There, at one mean-value k-point, away from Γ, VASP relaxed 13 defect structures with PBEsol, and then, with r²SCAN, the best at each charge that the defect held. A relaxation stops, often at its first step in the second functional, once it is predicted to gain under 4 meV more in the first or 8 meV in the second, and that gain is counted. One that runs out of steps may have up to 50 meV left. The size correction (after Kumagai and Oba) uses a static permittivity of 11.3 to 14.9 by axis.", "Only the nearest neighbours are listed, so longer bonds may be left out.", "The remaining notes are on the crystal's structure and ground state.", "The gap in r²SCAN is typically 20 to 30% too narrow, by our tests."], "caution": "Some of these results are doubtful; see the notes after them.", "structure": {"cell": {"a": 4.062, "c": 19.747}, "sites": [["Sr", "2a", 0, 0, 0], ["La", "4e", 0, 0, 0.345], ["S", "4e", 0, 0, 0.1966], ["F", "8g", 0, 0.5, 0.0726]], "relaxed_in": "r²SCAN", "starting_structure": "a calculated one, made by putting other elements into a structure from the Materials Project or the Crystallography Open Database and relaxing it with the learned potential PET-OMat"}, "values": {"host_band_gap_eV": 2.75, "stable_charges": [1, 0], "further_charges_may_be_stable": true, "transition_levels": [{"charges": "+1/0", "above_valence_band_eV": null, "below_conduction_band_eV": null}]}, "ground_state": {"method": "r²SCAN", "program": "our DFT code", "energy_above_hull_meV_per_atom": 1, "magnetic_order": "none"}, "notes_on_the_results": {"notes": ["VASP then ran HSE06 on three of the defect's structures and on the perfect cell, with the atoms held. Those are the states that were stable in r²SCAN or might become so, with any other spin that lay lowest in PBEsol but that neither of the two could hold, and the hybrid hasn't tested any other charge. The valence-band top is the perfect cell's highest level, moved by r²SCAN's step from its k-point to the true top, and the gap of 2.7 eV is HSE06's by our DFT code.", "As the Fermi level rises through the gap, the defect's charge goes from +1 to 0. (+1/0) isn't settled: at a charge of 0, the study in r²SCAN, with self-interaction taken out, traps its electron, and the hybrid binds it less than that study does, and by under 0.6 eV if at all, on a structure from that study. It isn't known whether the defect can turn negative.", "Counting from the valence-band top, the study from r²SCAN's energies, in the same gap, has (+1/0) at 2.15 eV. That study's energy at a charge of 0 isn't plain r²SCAN's, whose self-interaction tends to spread a carrier. The trapped electron's energy is taken from its orbital, as calculated in the same structure without that carrier.", "At a charge of +1, it has 1 F at 2.13 Å and 5 S at 2.53 to 2.62 Å, where La had 4 F at 2.60 Å and 5 S at 2.93 to 2.99 Å (of which 3 F are now 3.54 to 3.78 Å away), and lies 0.5 Å off the site, and one F atom has moved 1.4 Å towards the defect's site.", "With self-interaction taken out, the study in r²SCAN traps an electron 0.59 eV from the conduction-band bottom, at a charge of 0. Methods can differ by half an eV or more on such a carrier, even on one structure.", "Where Zr has a partly filled d or f shell, its levels are less sure, since its structures and spins come from semilocal functionals, and a hybrid too can misplace such a shell. Much of the conduction-band bottom lies on La, whose 4f levels r²SCAN misplaces, so the defect's levels are less sure than usual. At a charge of −1 the extra electrons spread widely from each of the search's usual starting structures that settled in PBEsol, whose conduction band lies too low. So four distorted starting structures were relaxed again at a k-point where that band lies 0.61 eV higher. None gave a settled structure with those electrons localised in the gap. A DX centre isn't ruled out.", "These further numbers aren't settled. A state at a charge of 0 isn't counted, since a carrier is bound less than in r²SCAN with its self-interaction taken out. If it is counted, then by HSE06's own states, at +1 and 0, (+1/0) lies 0.27 eV below the conduction-band bottom.", "No starting structure put a second electron into the first one's distortion, so a state with two may lie lower than any here, which would deepen its level or add one.", "HSE06 often makes so wide a gap too narrow, by a few tenths of an eV or, in the widest, by over 2 eV, so levels may lie further from one edge or both than is given, and one just inside the true gap may be missed."], "on_the_method": {"known_error": "Twenty donors' levels were 0.13 eV from measured ones on average, but the eight deeper than 0.1 eV were 0.3 off and the worst 1.2."}}, "run_times": {"this_property": ["Our DFT code, r²SCAN single point (9 atoms, 64 k-points): 6 s on 4 vCPUs (Intel Xeon).", "Our DFT code, HSE06 single point with band energies (9 atoms, 64 k-points, bands at 1 k-point): 9.2 min on 16 vCPUs (Intel Xeon).", "Our DFT code, r²SCAN single point with band energies (9 atoms, 147 k-points, bands at 4 k-points): 8 s on 4 vCPUs (Intel Xeon).", "Our DFT code, r²SCAN DFPT Γ-point phonons, permittivity and Born charges with their ground state (9 atoms, 100 k-points, further k-points of its own for the field's response): 20 s on 16 vCPUs (AMD EPYC).", "pydefect, finite-size charge corrections, 18 runs: 2 to 5 s each on 4 vCPUs, summing to 50 s.", "Its runs, timed or not, include those on the perfect crystal, and the semilocal search for the defect's structures."]}}